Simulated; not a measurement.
{"formula": "KNaWO2F4", "space_group": "P4/nmm", "property": "spin–orbit splittings at the band edges", "method": {"name": "r²SCAN with spin–orbit coupling", "program": "dft", "known_error": "In our tests on 11 semiconductors with no atom heavier than tellurium, r²SCAN's split-off energies were typically 5% under the measured ones (in Carrier and Wei, arXiv:cond-mat/0403409), while its gaps are usually too narrow, and its spin splittings have had only one test against measurement (Sakano et al., arXiv:1205.3005)."}, "notes": ["The bands, and so the gap, were made self-consistent with spin–orbit coupling, with no atom moved.", "The crystal has an inversion, which with time reversal keeps every level twofold, so no band's spins are split.", "The remaining notes are on the crystal's structure and ground state.", "The gap in r²SCAN is typically 20 to 30% too narrow, by our tests."], "values": {"r²SCAN_gap_without_the_coupling_eV": 2.71, "r²SCAN_gap_with_the_coupling_eV": 2.7, "valence_top_at": "Γ", "conduction_bottom_at": "Γ", "valence_spin_splitting_meV": 0, "valence_spin_splitting_coefficient_α_eV_Å": 0, "conduction_spin_splitting_meV": 0, "conduction_spin_splitting_coefficient_α_eV_Å": 0}, "structure": {"origin_choice": 2, "cell": {"a": 5.966, "c": 8.293}, "sites": [["K", "2a", 0.75, 0.25, 0], ["Na", "2c", 0.25, 0.25, 0.2729], ["W", "2c", 0.25, 0.25, 0.7564], ["O", "2c", 0.25, 0.25, 0.5437], ["O", "2c", 0.25, 0.25, 0.9791], ["F", "8j", 0.0216, 0.0216, 0.765]], "relaxed_in": "r²SCAN", "starting_structure": "a calculated one from the Materials Project"}, "ground_state": {"method": "r²SCAN", "program": "dft", "energy_above_hull_meV_per_atom": 148, "magnetic_order": "none"}, "notes_on_the_results": {"notes": ["Without the coupling, neither edge is a threefold level that lies clear of the other bands, so no split-off energy is given."]}, "run_times": {"this_property": ["r²SCAN+SOC single point with band energies (18 atoms, 36 k-points, with a search for the band edges over many further k-points): 12 s on 16 vCPUs (AMD EPYC)."]}}